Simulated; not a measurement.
{"formula": "FrNpBr6", "space_group": "R-3m", "property": "Bader charges", "method": {"name": "r²SCAN+U (U = 1 eV on Np), with Bader's analysis of the density", "program": "our DFT code", "known_error": "In our tests on over 100 crystals, our DFT code's and VASP's mean charges of an element differed by 0.01 e in the median, and by about 0.3 e at most, in perchlorates, where our DFT code's match a calculation with all the electrons."}, "notes": ["A Bader charge is not an oxidation state: in a salt it's usually smaller, and in an alloy it also counts how the atoms share the space.", "Our own script averages the atoms' charges, and gives any maximum of the density on a bond between two like atoms of a non-metal or metalloid to those atoms.", "The values leave out spin–orbit coupling.", "The remaining notes are on the crystal's structure and ground state.", "Nearly all the compounds of Fr from which the hull is built are copies of like elements' compounds, so a missing competing phase is likelier than usual.", "The ground state's moments on neptunium are the spins alone, without the orbital moments that spin–orbit coupling brings. The real moments on neptunium, and their order, may be quite different, or they may vanish.", "r²SCAN+U can choose the wrong magnetic order, or give one to a crystal that really has none."], "caution": "The crystal's structure or ground state is in some doubt; see the notes after the results.", "structure": {"cell": {"a": 10.684, "c": 9.702}, "sites": [["Fr", "3a", 0, 0, 0], ["Np", "3b", 0, 0, 0.5], ["Br", "18h", 0.1184, 0.8816, 0.6612]], "relaxed_in": "r²SCAN+U (U = 1 eV on Np)", "starting_structure": "a guess, made by putting other elements into another crystal's structure, with its cell estimated from like compounds, by learned potentials and a fit to DFT's volumes"}, "values": {"mean_charges_e": {"Fr": 0.89, "Np": 2.17, "Br": -0.51}, "mean_basin_volumes_Å3": {"Fr": 45.2, "Np": 18.5, "Br": 42.1}}, "ground_state": {"method": "r²SCAN+U", "program": "our DFT code", "energy_above_hull_meV_per_atom": 68, "magnetic_order": "antiferromagnetic"}, "notes_on_the_results": {"notes": ["The remaining notes are on the crystal's structure and ground state.", "An order of the f orbitals strains the crystal by up to 0.8% and shifts atoms by up to 0.01 Å, which is averaged out in the structure that is given."]}, "run_times": {"this_property": ["Our DFT code, r²SCAN+U single point with Bader charges (16 atoms, 72 k-points, spin-polarised): 1.9 min on 16 vCPUs (Intel Xeon)."]}}